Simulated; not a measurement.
{"formula": "La3Ni2Ag4", "space_group": "C2/m", "property": "optical response and colour of a metal", "method": {"name": "r²SCAN", "program": "dft", "known_error": "In our tests on 21 metals, its reflectance near 633 nm missed the measured one by 4 percentage points in the median, but by 19 to 28 in copper, TiN and AuAl₂, and in an earlier test by 38 in VN."}, "notes": ["The spectrum is that of independent particles, without local fields or spin–orbit coupling. The free electrons' damping isn't calculated, but taken as 0.1 eV. The transitions between bands are smeared by 0.1 eV, and their lifetimes, which would smooth peaks and dips, are left out.", "A reflectance is a flat surface's at normal incidence, and the colour is that of its mirror reflection in daylight. They and ε are means over polarisations. The film is free-standing and has that mean ε, and the sunlight is AM1.5G. The sphere is far smaller than the wavelength, and a value for a range is a mean over photon energy.", "r²SCAN puts the filled d bands of Ag too high, so any transitions from them begin too low, in a true metal by some tenths of an eV. r²SCAN misplaces the f levels of La, so the transitions from or to them are unreliable.", "The lowest plasmon is taken as the first energy at which ε₁ rises through zero with an ε₂ under 2, or under 5 if that zero is sharp. The strongest peak of energy loss can lie far higher. Over 8 eV ε₁ often grazes zero, so the plasmon can be many eV wide, and another zero could have counted. Its energy hasn't been tested against measurement."], "structure": {"cell": {"a": 11.583, "b": 4.248, "c": 9.214, "beta": 115.23}, "sites": [["La", "2a", 0, 0, 0], ["La", "4i", 0.3119, 0, 0.365], ["Ni", "4i", 0.3887, 0, 0.7314], ["Ag", "4i", 0.0192, 0, 0.3547], ["Ag", "4i", 0.2679, 0, 0.9184]], "relaxed_in": "r²SCAN", "starting_structure": "a calculated one from the Alexandria database"}, "values": {"unscreened_plasma_energy_of_free_electrons_eV": 3.31, "least_unscreened_plasma_energy_over_polarisations_eV": 3.03, "polarisation_of_plasmon_and_onset": "in the direction in which the crystal conducts best", "lowest_plasmon_eV": 10.61, "interband_onset_eV": null, "reflectance_percent": {"450 nm": 54, "550 nm": 54, "633 nm": 57, "650 nm": 58}, "permittivity_at_633_nm": {"ε1": -4.7, "ε2": 16}, "interband_ε2": {"0.5 eV": 64, "0.75 eV": 47, "1 eV": 36, "1.25 eV": 26, "1.5 eV": 22, "2 eV": 16, "3 eV": 9.4, "5 eV": 4.6}, "plasmonic_quality_−ε1/ε2_at_633_nm": 0.29, "colour_CIELAB": {"L*": 79, "a*": 2, "b*": 0, "C*": 2}, "sunlight_absorbed_by_an_opaque_piece_percent": 40, "daylight_through_a_10_nm_film_percent": 29, "width_of_hyperbolic_range_eV": 0.0, "absorption_of_a_small_sphere_in_water_um2_per_um3": {"400 to 700 nm": 21, "700 to 1350 nm": 5.7}, "mean_interband_ε2_from_800_to_2500_nm": 37}, "ground_state": {"method": "r²SCAN", "program": "dft", "energy_above_hull_meV_per_atom": 70, "magnetic_order": "none"}, "notes_on_the_results": {"notes": ["The free electrons' plasma energy is 3.31 eV (3.7 along b, 3.2 at 23° from c and 3.0 at 48° from a). The plasmon is given for light polarised in the direction in which the crystal conducts best. That polarisation's ε₁ first rises through zero at 5.25 eV, but with an ε₂ of 4.6 that is too damped to count as a plasmon. With such a loss a zero counts only if its width is under a fifth of its energy, and this one's width is more than that energy. The lowest zero that is sharp, or has little loss, is the plasmon at 10.61 eV.", "Up to 8 eV, the mean ε₂ of the transitions between bands has a local peak of 5.6 at 5.6 eV. For light polarised in the direction in which the crystal conducts best, the ε₂ of the transitions between bands is already over 1 at 0.3 eV, the lowest energy that is looked at, so no onset is given. A clear window, in which it stays under 1 just above the plasmon, is looked for only where the plasmon lies under 5 eV.", "At 633 nm, depending on the polarisation, the reflectance runs from 55 to 60%, a contrast of 5 points.", "Between 0.5 and 5 eV, a small sphere of it in water absorbs with its most prominent peak at 4.56 eV, where its cross-section for each volume is 86 μm² per μm³ and ε is −2.0 + 4.4i for the polarisation that absorbs most. The sphere's plasmon needs ε₁ near −3.5 and a small ε₂.", "From 4.61 eV to 5.77 eV, ε₁ is negative for one polarisation and positive for another. But to count as hyperbolic it has to be larger in size than ε₂ in both, and no such range is 0.05 eV wide. Within that stretch it comes nearest at 5.08 eV, where ε is −1.0 + 5.1i at 56° from c and 0.93 + 4.6i at 31° from a."]}, "run_times": {"this_property": ["r²SCAN single point with independent-particle optics (9 atoms, 288 k-points, 179 bands, k·p interpolation between the k-points): 6.8 min on 4 vCPUs (Intel Xeon)."]}}